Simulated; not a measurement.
{"formula": "KPb2Cl5", "space_group": "P2_1/c", "property": "an insulator's quasiparticle gap, with spin–orbit coupling", "method": {"name": "G₀W₀ with spin–orbit coupling, starting from the crystal as relaxed in r²SCAN+rVV10", "program": "dft", "run_in": "G₀W₀ with spin–orbit coupling", "as_run": ["G₀W₀ from r²SCAN, by the DFT code, on the structure that r²SCAN+rVV10 relaxed in the DFT code, with the screening's full dependence on frequency and without phonons. Each band edge is then moved as spin–orbit coupling moves it in r²SCAN."], "by_quantity": ["band gap, least direct gap: G₀W₀ from r²SCAN, plus r²SCAN's shift by spin–orbit coupling"], "in_general": "One step of many-body perturbation theory corrects the band edges, usually r²SCAN's. With elements beyond Ni, each then moves as spin–orbit coupling moves it in r²SCAN. Excitons and phonons are left out. On 23 heavy-atom crystals it missed measured gaps by 0.2 eV on average and 0.9 at worst, mostly too wide. Beyond those, CsF's was 0.8 too narrow. Copper's filled d levels make gaps about 1 eV too narrow, probably partly because our basis is incomplete. The DFT code calculates the quasiparticle levels, and r²SCAN's with and without the coupling. Our own scripts extrapolate the first in plane waves and k-points, interpolate them onto the crystal's denser bands, and add the coupling's effect.", "caveats": ["No parameter was fitted to measurement, but r²SCAN is G₀W₀'s usual start here because it came nearest to measured gaps in tests, which may have included this crystal."]}, "notes": ["G₀W₀ from r²SCAN, by the DFT code, on the structure that r²SCAN+rVV10 relaxed in the DFT code, with the screening's full dependence on frequency and without phonons. Each band edge is then moved as spin–orbit coupling moves it in r²SCAN."], "values": {"band_gap_by_G₀W₀_plus_r²SCAN's_shift_by_spin–orbit_coupling_in_eV": 4.96, "least_direct_gap_by_G₀W₀_plus_r²SCAN's_shift_by_spin–orbit_coupling_in_eV": 5.07, "excess_of_the_least_direct_gap_over_the_band_gap_by_G₀W₀_plus_r²SCAN's_shift_by_spin–orbit_coupling_in_eV": 0.11}, "structure": {"cell": {"a": 8.81, "b": 7.871, "c": 12.409, "beta": 89.98}, "sites": [["K", "4e", 0.0088, 0.0513, 0.3302], ["Pb", "4e", 0.2449, 0.5689, 0.4931], ["Pb", "4e", 0.5065, 0.0124, 0.3248], ["Cl", "4e", 0.0422, 0.1786, 0.0843], ["Cl", "4e", 0.2638, 0.6891, 0.7222], ["Cl", "4e", 0.2702, 0.156, 0.8113], ["Cl", "4e", 0.2747, 0.5386, 0.9988], ["Cl", "4e", 0.4571, 0.1671, 0.0978]], "relaxed_in": "r²SCAN+rVV10", "starting_structure": "a measured one from the Crystallography Open Database"}, "notes_on_the_results": {"notes": ["Band gap in G₀W₀, with spin–orbit coupling: 4.96 eV, indirect, from Γ to a point near k = (0.09, 0.3, 0.48). The least direct gap is 5.07 eV, at a point near k = (0.06, 0.25, 0.2). Here k is in the reciprocal axes of the conventional cell. Without the coupling the band gap is 5.63 eV. The steps and the error that follow are of that gap.", "In r²SCAN without rVV10, G₀W₀'s two edge states lie 4.09 eV apart. With bare exact exchange in place of r²SCAN's exchange and correlation they would lie 10.7 eV apart, so screening takes back 5.1 eV. The quasiparticles' weights Z are 0.79 at the top and 0.83 at the bottom.", "Convergence: 8 k-points, with the screening and the empty bands cut off at 100 eV, give an unconverged 5.35 eV. Extrapolating the mesh, from 4 and 8 points, changes that by −0.01 eV. Extrapolating the basis, by runs with harder PAW files and cutoffs of up to 260 eV on a coarser mesh, and by a remainder that is fitted to higher cutoffs in small cells, changes it by +0.29 eV. The numerical error is about ±0.07 eV, mostly from the basis."], "on_the_method": {"caveats": ["The numerical error is about ±0.07 eV, mostly from the basis."], "uncertainty_of_the_calculation": {"band gap": "0.07 eV"}}}, "run_times": {"this_calculation": ["G₀W₀@r²SCAN quasiparticle energies with their ground state, 2 runs (32 atoms): 8.1 min (1 k-point, 2,278 bands, 105 eV screening cutoff) and 19 min (4 k-points, 2,098 bands, 100 eV screening cutoff) on 16 vCPUs (Intel Xeon).", "G₀W₀@r²SCAN quasiparticle energies with their ground state, 3 runs (32 atoms): from 11 min (1 k-point, 4,318 bands, 165 eV screening cutoff) to 59 min (1 k-point, 8,368 bands, 260 eV screening cutoff) on 60 vCPUs (Intel Xeon), summing to 83 min.", "G₀W₀@r²SCAN quasiparticle energies with their ground state (32 atoms, 1 k-point, 2,098 bands, 100 eV screening cutoff): 13 min on 4 vCPUs (AMD EPYC).", "r²SCAN+rVV10 single point with band energies, 2 runs (32 atoms, 18 k-points): 30 s (bands at 1 k-point) and 30 s (bands at 4 k-points) on 16 vCPUs.", "r²SCAN single point, 2 runs (32 atoms): 13 s (48 k-points) and 26 s (18 k-points) on 16 vCPUs (Intel Xeon).", "r²SCAN single point with band energies, 4 runs (32 atoms, 18 k-points): from 10 s (bands at 4 k-points) to 74 s (bands at 45 k-points) on 16 vCPUs, summing to 2.6 min.", "r²SCAN+SOC single point with band energies (32 atoms, 18 k-points, with a search for the band edges over many further k-points): 62 min on 16 vCPUs (AMD EPYC).", "Together these used 108 vCPU-hours."]}}